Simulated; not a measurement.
{"formula": "Bi2WO6", "space_group": "Pca2_1", "property": "orbital make-up of the electronic states", "method": {"name": "r²SCAN, with Löwdin's projections of the states", "program": "our DFT code", "known_error": "In our tests on 61 crystals, our DFT code and VASP agreed within 0.05 eV on a centre and 1 point on a share nine times in ten, but another choice of orbitals often changes a share by 10 to 60% of itself, and typically moves a centre by 0.1 eV, or by 0.3 for an early metal's d and 0.7 for a metal's p."}, "notes": ["Our DFT code projects the states on free atoms' orbitals, made orthogonal by Löwdin's method, and our own script averages over energy, so counts and shares are approximate.", "A shell's centre is the mean energy of the middle 80% of its filled states, over all its element's atoms, and its marks are the means around their 10% and 90% points. Its count includes its share of the bonds, so a formally empty shell has one too.", "What a shell has below the lowest energy that is counted, as in the 2s bands of N, O and F, is left out, so its count can be short.", "Energies are from the valence-band top, and states are counted down to −12 eV, or −17 for Bi 6s. A shell may have gaps between its marks, so its centre is a mean and needn't be a level. Weight in a distant band can pull a mark far out, and the centre too.", "The shares of the highest filled and the lowest empty state are means over any states that are degenerate with them. Those within 0.3 eV can differ, since a flatter band nearby can outweigh that state.", "The rest of the states lies in shells that aren't named, such as most elements' outer s, or in no orbital, as between the atoms. Most metals' empty p shells aren't projected on, so their neighbours' counts and shares take in part of that weight.", "These states are calculated without spin–orbit coupling, which would split Bi 6p and W 5d."], "values": {"filled_shells": {"Bi 6s": {"electrons_per_atom": 1.8, "centre_eV": -7.89, "lower_mark_eV": -9.7, "upper_mark_eV": -0.8}, "Bi 6p": {"electrons_per_atom": 1.3, "centre_eV": -3.3, "lower_mark_eV": -5.2, "upper_mark_eV": -1.0}, "W 5d": {"electrons_per_atom": 3.1, "centre_eV": -4.51, "lower_mark_eV": -6.2, "upper_mark_eV": -2.5}, "O 2p": {"electrons_per_atom": 4.9, "centre_eV": -2.63, "lower_mark_eV": -5.5, "upper_mark_eV": -0.7}}, "shares_within_0.3_eV_of_the_valence_band_top_percent": {"O 2p": 77, "Bi 6s": 14, "Bi 6p": 6, "W 5d": 1, "the rest": 2}, "shares_within_0.3_eV_of_the_conduction_band_bottom_percent": {"W 5d": 69, "O 2p": 25, "Bi 6p": 3, "the rest": 3}, "shares_of_the_highest_filled_state_percent": {"O 2p": 82, "Bi 6s": 10, "Bi 6p": 6, "the rest": 3}, "shares_of_the_lowest_empty_state_percent": {"W 5d": 69, "O 2p": 25, "Bi 6p": 3, "the rest": 2}}, "structure": {"cell": {"a": 5.48, "b": 16.569, "c": 5.499}, "sites": [["Bi", "4a", 0.0228, 0.0768, 0], ["Bi", "4a", 0.0242, 0.5769, 0.4917], ["W", "4a", -0.0043, 0.7503, 0.0296], ["O", "4a", 0.0701, 0.1422, 0.6091], ["O", "4a", 0.0754, 0.643, 0.0975], ["O", "4a", 0.2149, 0.7694, 0.7951], ["O", "4a", 0.2282, 0.2688, 0.8498], ["O", "4a", 0.2356, 1.0003, 0.2862], ["O", "4a", 0.2352, 0.5005, 0.7766]], "relaxed_in": "r²SCAN", "starting_structure": "a measured one from the Crystallography Open Database"}, "ground_state": {"method": "r²SCAN", "program": "our DFT code", "energy_above_hull_meV_per_atom": 0, "magnetic_order": "none"}, "notes_on_the_results": {"notes": ["The remaining notes are on the crystal's structure and ground state.", "Without spin–orbit coupling, a wide gap in r²SCAN of an oxide of Bi is typically within about 10% of the measured edge of absorption."]}, "run_times": {"this_property": ["Our DFT code, r²SCAN single point with density of states (36 atoms, 75 k-points, 400-point k-mesh for the density of states): 94 s on 16 vCPUs (AMD EPYC)."]}}